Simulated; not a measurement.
{"formula": "AgCu(BF4)2", "space_group": "P-3m1", "property": "Seebeck coefficient against doping and temperature", "of": {"carriers": "electrons"}, "method": {"name": "Boltzmann equation at a constant relaxation time, on r²SCAN's bands with spin–orbit coupling", "program": "The DFT code and BoltzTraP2 26.3.1", "known_error": "In our only tests with gaps over 1 eV in r²SCAN, on three oxides and TiCoSb, whose gaps reach 2.2 eV, it fell short of all 14 measured coefficients, typically by a third."}, "notes": ["BoltzTraP2 interpolated the bands from 59 k-points that symmetry leaves distinct, and misses further points near the edges by about 1 meV.", "Each mass is that of one parabolic band with as many electrons and the same conductivity or Seebeck coefficient. Those are of the electrons alone, and count the undoped crystal's own among them.", "The values without an axis are for grains of all orientations side by side.", "While one sign of carrier conducts, the coefficient depends on how the relaxation time changes with energy, and not on its length. The second set of values has scattering in proportion to the density of states, which in doped crystals missed measurements by more, nearly always falling short, and sometimes had the wrong sign.", "The highest power factor is sought among the dopings of 10¹⁷ to 10²¹ per cm³ that give the coefficient the carriers' own sign, and leave the Fermi level within 0.5 eV of the gap.", "Doping only moves the Fermi level in the static crystal's bands, which is crude at 10²¹ per cm³. Phonon drag and polarons are left out, and whether the crystal can be so doped or so heated isn't calculated.", "The remaining notes are on the crystal's structure and ground state.", "r²SCAN puts Cu's and Ag's filled d levels too high, so such a compound's gap is typically 1 to 2 eV too narrow, and can close."], "caution": "Some of these results are doubtful; see the notes after them.", "values": {"net_doping_per_cm3": [1e+18, 1e+19, 1e+20, 1e+21], "seebeck_coefficient_microvolt_per_K": {"300 K": [-445, -251, -91, -21], "600 K": [-535, -338, -156, -42], "900 K": [-552, -390, -201, -61]}, "seebeck_coefficient_with_scattering_by_density_of_states_microvolt_per_K": {"300 K": [-395, -206, -62, -9], "600 K": [-486, -291, -116, -18], "900 K": [-503, -341, -156, -29]}, "seebeck_coefficient_by_axis_microvolt_per_K": {"a": {"300 K": [-445, -251, -91, -22], "600 K": [-535, -338, -156, -43], "900 K": [-553, -390, -202, -64]}, "c": {"300 K": [-445, -251, -91, -20], "600 K": [-535, -338, -155, -38], "900 K": [-552, -389, -200, -53]}}, "conductivity_over_relaxation_time_1e18_per_ohm_m_s": {"300 K": [0.041, 0.4, 4.0, 34], "600 K": [0.04, 0.39, 3.9, 34], "900 K": [0.058, 0.39, 3.8, 33]}, "conductivity_over_relaxation_time_by_axis_1e18_per_ohm_m_s": {"a": {"300 K": [0.041, 0.41, 4.0, 35], "600 K": [0.04, 0.4, 3.9, 34], "900 K": [0.059, 0.39, 3.8, 34]}, "c": {"300 K": [0.04, 0.4, 3.9, 33], "600 K": [0.039, 0.39, 3.8, 32], "900 K": [0.057, 0.38, 3.7, 31]}}, "undoped_seebeck_coefficient_microvolt_per_K": {"900 K": -599}, "undoped_seebeck_coefficient_with_scattering_by_density_of_states_microvolt_per_K": {"900 K": -550}, "undoped_seebeck_coefficient_by_axis_microvolt_per_K": {"a": {"900 K": -599}, "c": {"900 K": -598}}, "undoped_conductivity_over_relaxation_time_1e18_per_ohm_m_s": {"900 K": 0.034}, "undoped_conductivity_over_relaxation_time_by_axis_1e18_per_ohm_m_s": {"a": {"900 K": 0.034}, "c": {"900 K": 0.033}}, "undoped_carriers_of_each_sign_per_cm3": {"900 K": 8.8e+17}, "fermi_level_above_the_conduction_band_bottom_eV": {"300 K": [-0.07, 0.0, 0.11, 0.49], "600 K": [-0.19, -0.07, 0.09, 0.48], "900 K": [-0.3, -0.15, 0.05, 0.47]}, "conductivity_mass_in_electron_masses": {"300 K": [0.7, 0.7, 0.71, 0.83], "600 K": [0.71, 0.71, 0.73, 0.84], "900 K": [0.73, 0.73, 0.74, 0.85]}, "seebeck_mass_in_electron_masses": {"300 K": [0.68, 0.69, 0.69, 0.71], "600 K": [0.69, 0.69, 0.69, 0.7], "900 K": [0.69, 0.69, 0.7, 0.69]}, "highest_power_factor_over_relaxation_time_1e10_W_per_m_K2_s": {"300 K": 3.4, "600 K": 9.5, "900 K": 17}, "doping_at_that_power_factor_per_cm3": {"300 K": 5e+19, "600 K": 1e+20, "900 K": 2e+20}, "seebeck_coefficient_at_that_power_factor_microvolt_per_K": {"300 K": -134, "600 K": -132, "900 K": -138}, "gap_of_these_bands_eV": 1.13}, "structure": {"cell": {"a": 5.101, "c": 7.027}, "sites": [["Ag", "1a", 0, 0, 0], ["Cu", "1b", 0, 0, 0.5], ["B", "2d", "1/3", "2/3", 0.2135], ["F", "2d", "1/3", "2/3", 0.0163], ["F", "6i", 0.1833, 0.8167, 0.2811]], "relaxed_in": "r²SCAN", "starting_structure": "a calculated one from the Alexandria database"}, "ground_state": {"method": "r²SCAN", "program": "dft", "energy_above_hull_meV_per_atom": 65, "magnetic_order": "none"}, "notes_on_the_results": {"notes": ["The undoped crystal's own electrons and holes change the coefficient by 10 μV/K or more up to 10¹⁸ per cm³ at 900 K, and the second set's often at heavier doping and lower temperature too. Those values hang on the gap, and on giving electrons and holes the same relaxation time. r²SCAN usually makes a gap too narrow. HSE06 gives these bands a gap of 3.28 eV.", "The bands have a gap of 1.13 eV, against a gap of 1.17 eV without spin–orbit coupling.", "Within 0.3 eV of their bottom, the conduction bands have minima at Γ (one valley).", "The undoped values hang on the gap, and the coefficient above all on the assumption that electrons and holes have the same relaxation time. At 300 and 600 K the gap is too wide for the sums to give them."]}, "run_times": {"this_property": ["r²SCAN+SOC single point with band energies, 2 runs (12 atoms, 72 k-points): 10 s (bands at 38 k-points) and 11 s (bands at 58 k-points) on 16 vCPUs (Intel Xeon).", "r²SCAN+SOC single point with band energies (12 atoms, 72 k-points, bands at 3 k-points): 13 s on 4 vCPUs (Intel Xeon).", "BoltzTraP2, band interpolation and Boltzmann transport (12 atoms, 6 bands, 59 irreducible k-points): 8 s on 4 vCPUs (Intel Xeon).", "BoltzTraP2, band interpolation and search for valleys (12 atoms, 6 bands, 59 irreducible k-points): 5 s on 4 vCPUs (Intel Xeon).", "Together these used 7.3 vCPU-minutes."]}}